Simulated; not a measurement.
{"formula": "C11H7Co2N3O7", "space_group": "P-1", "property": "orbital make-up of the electronic states", "method": {"name": "r²SCAN+rVV10, with Löwdin's projections of the states", "program": "our DFT code", "known_error": "In our tests on 61 crystals, our DFT code and VASP agreed within 0.05 eV on a centre and 1 point on a share nine times in ten, but another choice of orbitals often changes a share by 10 to 60% of itself, and typically moves a centre by 0.1 eV, or by 0.3 for an early metal's d and 0.7 for a metal's p."}, "notes": ["Our DFT code projects the states on free atoms' orbitals, made orthogonal by Löwdin's method, and our own script averages over energy, so counts and shares are approximate.", "A shell's centre is the mean energy of the middle 80% of its filled states, over all its element's atoms, and its marks are the means around their 10% and 90% points. Its count includes its share of the bonds, so a formally empty shell has one too.", "Energies are from the valence-band top, and states are counted down to −12 eV. A shell may have gaps between its marks, so its centre is a mean and needn't be a level. Weight in a distant band can pull a mark far out, and the centre too.", "The shares of the highest filled and the lowest empty state are means over any states that are degenerate with them. Those within 0.3 eV can differ, since a flatter band nearby can outweigh that state.", "The rest of the states lies in shells that aren't named, such as most elements' outer s, or in no orbital, as between the atoms. Most metals' empty p shells aren't projected on, so their neighbours' counts and shares take in part of that weight.", "The remaining notes are on the crystal's structure and ground state.", "Without a U, the gap in r²SCAN+rVV10 of a compound with moments on an open d shell can be several times too narrow.", "r²SCAN+rVV10 can choose the wrong magnetic order, or give one to a crystal that really has none."], "caution": "Some of these results are doubtful; see the notes after them.", "structure": {"cell": {"a": 7.652, "b": 9.275, "c": 9.639, "alpha": 64.76, "beta": 88.07, "gamma": 73.77}, "sites": [["Co", "1a", 0, 0, 0], ["Co", "1f", 0.5, 0, 0.5], ["Co", "2i", 0.223, 0.2815, 0.1583], ["C", "2i", 0.1593, 0.537, 0.8292], ["C", "2i", 0.1789, 0.7512, 0.5665], ["C", "2i", 0.1971, 0.5845, 0.6647], ["C", "2i", 0.2126, 0.969, 0.3067], ["C", "2i", 0.218, 0.7961, 0.4141], ["C", "2i", 0.2365, 0.0024, 0.7444], ["C", "2i", 0.2504, 0.4639, 0.6088], ["C", "2i", 0.264, 0.676, 0.3587], ["C", "2i", 0.2763, 0.5109, 0.4536], ["C", "2i", 0.3125, 0.3864, 0.3884], ["C", "2i", 0.3911, 0.8131, 0.9499], ["O", "2i", -0.0066, 0.7579, 0.1322], ["O", "2i", 0.0538, 0.644, 0.8649], ["O", "2i", 0.1796, 0.0223, 0.1636], ["O", "2i", 0.2457, 0.0633, 0.3619], ["O", "2i", 0.2393, 0.388, 0.9255], ["O", "2i", 0.2457, 0.4399, 0.2496], ["O", "2i", 0.4004, 0.24, 0.475], ["N", "2i", 0.2274, 0.9301, 0.8974], ["N", "2i", 0.3939, 0.9344, 0.7046], ["N", "2i", 0.4947, 0.8128, 0.8372], ["H", "2i", 0.1118, 0.2617, 0.903], ["H", "2i", 0.0923, 0.6542, 0.1574], ["H", "2i", 0.1369, 0.8439, 0.6103], ["H", "2i", 0.13, 0.1052, 0.6625], ["H", "2i", 0.2665, 0.3339, 0.6845], ["H", "2i", 0.2931, 0.7131, 0.2403], ["H", "2i", 0.438, 0.7291, 0.0686]], "relaxed_in": "r²SCAN+rVV10", "starting_structure": "a measured one from the Crystallography Open Database"}, "values": {"filled_shells": {"Co 3d": {"electrons_per_atom": 7.2, "centre_eV": -1.98, "lower_mark_eV": -5.0, "upper_mark_eV": -0.2}, "C 2p": {"electrons_per_atom": 2.3, "centre_eV": -5.93, "lower_mark_eV": -9.8, "upper_mark_eV": -2.1}, "O 2p": {"electrons_per_atom": 4.8, "centre_eV": -4.94, "lower_mark_eV": -8.8, "upper_mark_eV": -2.0}, "N 2p": {"electrons_per_atom": 3.6, "centre_eV": -5.41, "lower_mark_eV": -10.8, "upper_mark_eV": -2.1}, "H 1s": {"electrons_per_atom": 0.6, "centre_eV": -7.3, "lower_mark_eV": -10.3, "upper_mark_eV": -4.8}}, "shares_within_0.3_eV_of_the_valence_band_top_percent": {"Co 3d": 85, "O 2p": 7, "C 2p": 3, "N 2p": 3, "the rest": 2}, "shares_within_0.3_eV_of_the_conduction_band_bottom_percent": {"Co 3d": 87, "C 2p": 6, "O 2p": 4, "N 2p": 1, "the rest": 2}, "shares_of_the_highest_filled_state_percent": {"Co 3d": 85, "O 2p": 10, "C 2p": 4, "the rest": 1}, "shares_of_the_lowest_empty_state_percent": {"Co 3d": 86, "C 2p": 9, "O 2p": 3, "N 2p": 1, "the rest": 1}, "other_spins_edge_below_the_valence_band_top_eV": 0.16, "other_spins_edge_above_the_conduction_band_bottom_eV": 0.05, "top_and_bottom_have_opposite_spins": true}, "ground_state": {"method": "r²SCAN+rVV10", "program": "our DFT code", "energy_above_hull_meV_per_atom": 179, "magnetic_order": "ferrimagnetic", "kind_of_order_is_decided_in_this_method": false}, "notes_on_the_results": {"notes": ["What a shell has below the lowest energy that is counted, as in the 2s bands of N, O and F, is left out, so its count can be short. That limit may run through a band here, so the marks and centres of N 2p and H 1s may depend on it.", "The remaining notes are on the crystal's structure and ground state.", "The crystal's relaxation moved far from the starting structure.", "The magnetic order is undecided, since the lowest states are too close to rank with confidence."]}, "run_times": {"this_property": ["Our DFT code, r²SCAN+rVV10 single point with density of states (60 atoms, 36 k-points, 392-point k-mesh for the density of states, spin-polarised): 12 min on 16 vCPUs (AMD EPYC)."]}}